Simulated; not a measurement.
{"formula": "NbSn2", "space_group": "Fddd", "property": "plasma frequency and Fermi velocity", "method": {"name": "r²SCAN", "program": "The DFT code and BoltzTraP2 26.3.1", "known_error": "In our tests on 28 metals, its plasma frequencies missed the measured ones by 13% in the median and were mostly too high, most of all in the magnets Fe and FeSn, at 1.7 and 2.6 times the measured."}, "notes": ["BoltzTraP2 interpolated the bands from 903 irreducible k-points. The sums over the Fermi surface are at 300 K, without spin–orbit coupling. The plasma frequency is Drude's, unscreened. All electrons are taken to have one mean free path λ, which isn't calculated. Correlations that make electrons heavier are left out."], "caution": "The crystal's structure or ground state is in some doubt; see the notes after the results.", "structure": {"origin_choice": 2, "cell": {"a": 5.701, "b": 9.873, "c": 19.209}, "sites": [["Nb", "16g", 0.125, 0.125, 0.2523], ["Sn", "16f", 0.125, 0.2932, 0.125], ["Sn", "16g", 0.125, 0.125, 0.5422]], "relaxed_in": "r²SCAN", "starting_structure": "a measured one from the Crystallography Open Database"}, "values": {"plasma_frequency_eV": 3.18, "rms_fermi_velocity_1e5_m_per_s": 4.09, "resistivity_times_mean_free_path_1e-16_ohm_m2": 21.6, "lowest_plasma_frequency_eV": 2.91, "highest_plasma_frequency_eV": 3.52, "resistivity_times_mean_free_path_along_best_axis_1e-16_ohm_m2": 17.2, "resistivity_times_mean_free_path_along_worst_axis_1e-16_ohm_m2": 27.3}, "ground_state": {"method": "r²SCAN", "program": "dft", "energy_above_hull_meV_per_atom": 0, "magnetic_order": "none"}, "notes_on_the_results": {"notes": ["The plasma frequency is 3.52 eV along b, 3.07 along a and 2.91 along c, with a root mean square of 3.18.", "The resistivity times λ is 17.2 × 10⁻¹⁶ Ω m² along b, 22.7 along a and 27.3 along c, with a harmonic mean of 21.6.", "The remaining notes are on the crystal's structure and ground state.", "Only estimates put some other structures of this formula higher, so one may still be lower. They rest on stored DFT results in the DFT code's r²SCAN+rVV10, shifted by a fit to the scale of the DFT code's r²SCAN. Only the shift depends on structures that a learned potential relaxed."]}, "run_times": {"this_property": ["r²SCAN single point with band energies, 7 runs (12 atoms, 189 k-points): from 13 s (bands at 60 k-points) to 62 s (bands at 903 k-points) on 16 vCPUs, summing to 3.1 min.", "BoltzTraP2, band interpolation and Boltzmann transport, 4 runs (12 atoms): from 3 s (5 bands, 60 irreducible k-points) to 6 s (6 bands, 903 irreducible k-points) on 4 vCPUs (AMD EPYC), summing to 15 s.", "Together these used 51 vCPU-minutes."]}}